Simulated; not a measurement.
{"formula": "TeSe", "space_group": "P1", "property": "piezoelectric response", "method": {"name": "r²SCAN+rVV10, from the Berry phases and stresses of strained cells, the Born charges and the vibrations at Γ, at 0 K, with the response to a field in r²SCAN", "program": "dft", "known_error": "In our tests of r²SCAN on three crystals like wurtzite, d₃₃ was 2 to 20% from the measured one, and a soft crystal's coefficients, or those whose electrons' and atoms' parts largely cancel, can be much further off."}, "notes": ["The coefficients are the independent ones of one domain, in Voigt's notation, with x along a and y in the plane of a and b. e is for a held strain, and d for a free crystal.", "The values leave out spin–orbit coupling.", "The remaining notes are on the crystal's structure and ground state.", "Without spin–orbit coupling, a narrow gap in r²SCAN+rVV10 of a compound of Sb, Te, Hg or Tl can be too wide as well as too narrow.", "With spin–orbit coupling a gap in r²SCAN+rVV10 is usually too narrow, so it needn't be nearer the real one than the gap without."], "values": {"largest_longitudinal_e_C_per_m2": 1.56, "largest_longitudinal_d_pC_per_N": 90.5, "largest_shear_d_pC_per_N": 160, "size_of_hydrostatic_d_pC_per_N": 26.8, "largest_longitudinal_g_mV_m_per_N": 249, "largest_thickness_coupling_k2_percent": 28.9, "largest_shear_thickness_coupling_k2_percent": 39.9, "largest_clamped_film_e31f_C_per_m2": 1.32, "largest_harvesting_figure_GPa": 7.9, "e_C_per_m2": {"e11": -1.54, "e12": 0.54, "e13": -0.31, "e14": -0.32, "e15": 0.07, "e16": 0.11, "e21": 0.12, "e22": 0.41, "e23": 0.16, "e24": -0.08, "e25": 0.04, "e26": 0.62, "e31": 0.13, "e32": -0.15, "e33": 0.0, "e34": 0.2, "e35": -0.23, "e36": -0.18}, "d_pC_per_N": {"d11": -90.2, "d12": 64.3, "d13": 2.4, "d14": 38.6, "d15": -3.8, "d16": 20.0, "d21": -4.3, "d22": 19.4, "d23": -2.4, "d24": 1.6, "d25": -37.1, "d26": 95.0, "d31": 5.9, "d32": -7.1, "d33": 0.5, "d34": 3.9, "d35": -2.0, "d36": -14.8}}, "structure": {"cell": {"a": 4.314, "b": 4.361, "c": 10.987, "alpha": 89.07, "beta": 89.46, "gamma": 61.11}, "sites": [["Te", "1a", 0, 0, 0], ["Te", "1a", 0.0043, 0.9924, 0.5149], ["Te", "1a", 0.7362, 0.7229, 0.336], ["Se", "1a", 0.5047, 0.2229, 0.1666], ["Se", "1a", 0.504, 0.23, 0.6816], ["Se", "1a", 0.734, 0.7725, 0.8357]], "relaxed_in": "r²SCAN+rVV10", "starting_structure": "a calculated one from the Materials Project"}, "ground_state": {"method": "r²SCAN+rVV10", "program": "dft", "energy_above_hull_meV_per_atom": 2, "magnetic_order": "none"}, "notes_on_the_results": {"notes": ["Elastic constants, with the atoms free and no field: C₁₁ = 28.8, C₁₂ = 10.0, C₁₃ = 21.7, C₂₂ = 26.6, C₂₃ = 24.5, C₃₃ = 76.7, C₄₄ = 26.3, C₅₅ = 29.4 and C₆₆ = 11.2 GPa, among others.", "The longitudinal e is largest in size along (x, y, z) = (0.99, −0.05, −0.10), at −1.56 C/m². Of that, −0.50 comes from the electrons with the atoms held, and −1.06 from the atoms' shifts.", "A plate's most nearly longitudinal thickness vibration has a coupling k² of up to 28.9%, with the plate's normal along (x, y, z) = (1.00, −0.05, 0.02). Along it, the static permittivity with the cell held is 23.1, and the stiffness against stretching is 29 GPa. A shear thickness vibration's k² is up to 39.9%, with the normal along (x, y, z) = (0.82, 0.55, 0.19).", "In a film that its substrate holds in the plane, the transverse coefficient e₃₁,f, which is the charge on its faces for a stretch in the plane, is up to 1.32 C/m² in size, with the film's normal along (x, y, z) = (−0.64, 0.60, 0.48). The harvesting figure e₃₁,f²/ε is up to 7.9 GPa, with the normal along (x, y, z) = (−0.59, 0.71, 0.38), where the film's relative permittivity is 23.3.", "In size, the largest longitudinal d is 90.5 pC/N, along (x, y, z) = (−1.00, 0.03, 0.00). The largest voltage coefficient g of a plate with electrodes on its faces, which is d over the free crystal's permittivity, both along its normal, is 249 mV m/N, along (x, y, z) = (1.00, −0.06, 0.06). The largest shear coefficient of any cut is 160 pC/N in size, with the field along (x, y, z) = (0.85, 0.51, 0.07), and the shear in a plane that contains the field. The hydrostatic coefficient, which is the polarisation that an equal pressure on all sides gives, is 26.8 pC/N in size."]}, "run_times": {"this_property": ["r²SCAN+rVV10 finite-difference Γ-point phonons with their ground state (6 atoms, 252 k-points): 15 min on 16 vCPUs (AMD EPYC).", "r²SCAN DFPT permittivity and Born charges with their ground state (6 atoms, 252 k-points, 1,728-point k-mesh for the field's response in a reduced basis): 10 min on 16 vCPUs (AMD EPYC).", "r²SCAN+rVV10 single point with Berry-phase polarisation, 13 runs (6 atoms, 605 k-points): 35 s to 1.7 min each on 16 vCPUs (AMD EPYC), summing to 12 min.", "Together these used 10 vCPU-hours."]}}